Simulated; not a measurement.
{"formula": "ScAgSn", "space_group": "P-62m", "property": "Seebeck coefficient against doping and temperature", "of": {"carriers": "holes"}, "method": {"name": "Boltzmann equation at a constant relaxation time, on r²SCAN's bands with spin–orbit coupling", "program": "The DFT code and BoltzTraP2 26.3.1", "known_error": "In our tests on six undoped semimetals at 300 K, it had the wrong sign in four, and missed the measured coefficients by 9 to 177 μV/K. In later tests with the DFT code on ScAs and WSi₂, whose bands overlap by over 1 eV, it had the right signs, and missed their small coefficients by up to 7 μV/K. Our only test on a doped crystal whose bands overlap by over 0.1 eV in r²SCAN was Cu₃SbSe₄, which is really a semiconductor, and there it missed measured coefficients by up to 340 μV/K."}, "notes": ["BoltzTraP2 interpolated the bands from 403 k-points that symmetry leaves distinct, and misses further points near the edges by about 2 meV.", "Each mass is that of one parabolic band with as many holes and the same conductivity or Seebeck coefficient. Those are of the holes alone, and count the undoped crystal's own among them.", "The values without an axis are for grains of all orientations side by side.", "While one sign of carrier conducts, the coefficient depends on how the relaxation time changes with energy, and not on its length. The second set of values has scattering in proportion to the density of states, which in doped crystals missed measurements by more, nearly always falling short, and sometimes had the wrong sign. Among undoped semimetals it had the measured sign in CoSi, NbP, NbAs, TaAs and ScAs, but on r²SCAN's bands not in Fe₂VAl.", "Doping only moves the Fermi level in the static crystal's bands, which is crude at 10²¹ per cm³. Phonon drag and polarons are left out, and whether the crystal can be so doped or so heated isn't calculated.", "The remaining notes are on the crystal's structure and ground state.", "A real form can lie above another if it is made at high pressure or temperature. DFT can also misrank two forms, as r²SCAN puts rutile above anatase, and hcp Co above bcc."], "caution": "Some of these results are doubtful; see the notes after them.", "structure": {"cell": {"a": 7.154, "c": 4.326}, "sites": [["Sc", "3f", 0.4314, 0, 0], ["Ag", "3g", 0.7523, 0, 0.5], ["Sn", "1a", 0, 0, 0], ["Sn", "2d", "1/3", "2/3", 0.5]], "relaxed_in": "r²SCAN", "starting_structure": "a measured one from the Crystallography Open Database"}, "values": {"net_doping_per_cm3": [1e+18, 1e+19, 1e+20, 1e+21], "seebeck_coefficient_microvolt_per_K": {"300 K": [-10, -10, -11, 14], "600 K": [-6, -6, -4, 32], "900 K": [8, 8, 11, 45]}, "seebeck_coefficient_with_scattering_by_density_of_states_microvolt_per_K": {"300 K": [-9, -9, -9, 12], "600 K": [-5, -5, -4, 23], "900 K": [8, 8, 9, 27]}, "seebeck_coefficient_by_axis_microvolt_per_K": {"a": {"300 K": [1, 1, -1, 14], "600 K": [10, 10, 11, 37], "900 K": [24, 24, 27, 55]}, "c": {"300 K": [-20, -20, -20, 15], "600 K": [-19, -19, -17, 26], "900 K": [-6, -6, -3, 35]}}, "conductivity_over_relaxation_time_1e18_per_ohm_m_s": {"300 K": [48, 48, 47, 44], "600 K": [49, 49, 49, 51], "900 K": [52, 52, 52, 58]}, "conductivity_over_relaxation_time_by_axis_1e18_per_ohm_m_s": {"a": {"300 K": [34, 34, 34, 34], "600 K": [34, 34, 34, 39], "900 K": [36, 36, 36, 43]}, "c": {"300 K": [76, 76, 73, 65], "600 K": [79, 79, 78, 76], "900 K": [85, 85, 84, 88]}}, "undoped_seebeck_coefficient_microvolt_per_K": {"300 K": -10, "600 K": -6, "900 K": 8}, "undoped_seebeck_coefficient_with_scattering_by_density_of_states_microvolt_per_K": {"300 K": -9, "600 K": -5, "900 K": 8}, "undoped_seebeck_coefficient_by_axis_microvolt_per_K": {"a": {"300 K": 1, "600 K": 10, "900 K": 24}, "c": {"300 K": -20, "600 K": -19, "900 K": -6}}, "undoped_conductivity_over_relaxation_time_1e18_per_ohm_m_s": {"300 K": 48, "600 K": 49, "900 K": 52}, "undoped_conductivity_over_relaxation_time_by_axis_1e18_per_ohm_m_s": {"a": {"300 K": 34, "600 K": 34, "900 K": 36}, "c": {"300 K": 76, "600 K": 79, "900 K": 85}}, "undoped_carriers_of_each_sign_per_cm3": {"300 K": 4.7e+20, "600 K": 5.4e+20, "900 K": 6.6e+20}, "fermi_level_below_the_valence_band_top_eV": {"300 K": [0.36, 0.36, 0.37, 0.48], "600 K": [0.36, 0.36, 0.37, 0.48], "900 K": [0.36, 0.36, 0.37, 0.47]}, "conductivity_mass_in_electron_masses": {"300 K": [0.64, 0.65, 0.66, 0.77], "600 K": [0.67, 0.68, 0.69, 0.76], "900 K": [0.71, 0.71, 0.71, 0.77]}, "seebeck_mass_in_electron_masses": {"300 K": [0.73, 0.74, 0.79, 1.5], "600 K": [0.93, 0.94, 0.98, 1.5], "900 K": [1.1, 1.1, 1.2, 1.4]}, "highest_power_factor_over_relaxation_time_1e10_W_per_m_K2_s": {"300 K": 0.92, "600 K": 5.1, "900 K": 12}, "doping_at_that_power_factor_per_cm3": {"300 K": 1e+21, "600 K": 1e+21, "900 K": 1e+21}, "seebeck_coefficient_at_that_power_factor_microvolt_per_K": {"300 K": 14, "600 K": 32, "900 K": 45}, "overlap_of_these_bands_eV": 0.5}, "ground_state": {"method": "r²SCAN", "program": "dft", "energy_above_hull_meV_per_atom": 8, "magnetic_order": "none"}, "notes_on_the_results": {"notes": ["The undoped crystal's own electrons and holes change the coefficient by 10 μV/K or more up to 10²¹ per cm³ at 300 K, up to 10²¹ at 600 K and up to 10²¹ at 900 K, and the second set's often at heavier doping and lower temperature too. Those values, of which some even have their sign reversed, hang on the overlap, and on giving electrons and holes the same relaxation time. r²SCAN can close a real gap. HSE06 gives these bands no gap.", "The bands have an overlap of 0.50 eV, against an overlap of 0.47 eV without spin–orbit coupling. A narrow gap or an overlap can change much with the method, and these results with it.", "Within 0.3 eV of their top, the valence bands have maxima at Γ (one valley) and at Γ (one valley, 0.10 eV lower).", "If the real crystal has a gap, even HSE06 may leave it too narrow or closed, since the structure was relaxed without one, which can move the bonds that set it.", "The undoped values hang on the overlap, and the coefficient above all on the assumption that electrons and holes have the same relaxation time.", "The highest power factor is sought among the dopings of 10¹⁷ to 10²¹ per cm³ that give the coefficient the carriers' own sign, and leave the Fermi level within 0.5 eV of the overlap. At 300, 600 and 900 K it is still rising at one of those limits. At 300, 600 and 900 K its coefficient is under 100 μV/K in size, so the carriers' own conduction of heat would leave a poor thermoelectric.", "The remaining notes are on the crystal's structure and ground state.", "The crystal's relaxation began in space group Ima2 with 18 atoms in the primitive cell, and ended within 0.03 Å of the higher symmetry of space group P-62m.", "The crystal lies 8 meV per atom above another structure of this formula, one built by analogy with a form of LuAgSn, in space group P6_3mc."]}, "run_times": {"this_property": ["r²SCAN+SOC single point with band energies, 4 runs (9 atoms, 360 k-points): from 31 s (bands at 30 k-points) to 72 s (bands at 189 k-points) on 16 vCPUs (Intel Xeon), summing to 3.6 min.", "BoltzTraP2, band interpolation and Boltzmann transport (9 atoms, 26 bands, 403 irreducible k-points): 26 s on 4 vCPUs (AMD EPYC).", "BoltzTraP2, band interpolation and search for valleys (9 atoms, 26 bands, 403 irreducible k-points): 17 s on 4 vCPUs (AMD EPYC).", "Together these used 61 vCPU-minutes."]}}